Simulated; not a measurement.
{"material": "IrSn₂ on 4H-SiC(0001)", "family": "contacts to silicon carbide", "design": {"semiconductor": "4H-SiC", "face": "(0001)", "contact": "IrSn2"}, "name": "IrSn₂ on 4H-SiC(0001)", "semiconductor": "4H-SiC", "semiconductor_face": "(0001)", "contact": "IrSn2", "contact_structure": "relaxed from COD 9009019", "contact_space_group": "Fm-3m", "spin": "none, so any magnetic order is left out", "terminating_element": null, "segregated_element": null, "method": "Periodic cells of alternating semiconductor and contact, each with two interfaces and its own orientation of the contact, which takes the strain. The learned potential PET-MAD chose each cell's endings and arrangement. Our DFT code then relaxed all but the semiconductor's middle in r²SCAN (PAW, 480 eV). A barrier joins r²SCAN's Fermi level to the bulk's HSE06 band edges through the electrostatic potential in that middle, with spin–orbit coupling in the valence edge. It is the named face's, and the interface energy is the mean of that face's and the opposite one's. The interface energy is against the bulk semiconductor and the strained contact, whose strain energy is the learned potential's, at the chemical potentials given, which are in the middle of any range that is left free, and against the pure element for any added atoms. That with no reservoir has each cell at the potentials that favour it least, of those that the two crystals allow. A relaxation has settled once its forces are under 0.12 eV/Å and the next step promises under 0.03 eV, or once they are under 0.35 eV/Å and two steps have gained under 0.03 eV.", "check_against_measurements": {"summary": "This method failed its comparison with measurements on such contacts. Against 8 published barriers of cleanly laid or reacted contacts on bare 6H-SiC, it was 0.39 eV off (root mean square), and 0.18 eV too high on average. Seven more, on oxygen-covered 3C-SiC, were 0.71 eV too low. Over all 15, the difference between two contacts was 0.51 eV off, which is worse than the 0.41 eV of predicting none, and had the right sign in only 12 of 23 pairs that differ by 0.2 eV or more. Most compounds, and interface energies, are unchecked. The calculated gaps are 0.11 to 0.14 eV under the measured ones in Hara's thesis (Kyoto University). So these values are this method's, and aren't known to be a real contact's.", "properties": {}}, "notes": ["on this polar face the barrier is rough, as the potential's slope in the semiconductor's middle is followed in a straight line to the face", "every interface is clean and at 0 K; the search lets the outer 3 to 4 Å of each crystal mix, which for a reactive metal can take up most or all of the contact, as that may be only 11 Å thick", "the search is short and can miss the lowest arrangement, and the barriers have no image lowering or band bending", "the k-mesh is shifted to leave out the zone's centre, so states at a band's very edge aren't sampled; a negative barrier means that the Fermi level lies in the band, and its size is rough", "VASP supplied the band edges' small steps from the k-mesh to the true extrema, and the spin–orbit shift", "the search could add or remove outer atoms, so the element that meets the contact needn't be the one that usually ends this face"], "caution": "Some of these results are doubtful; see the notes after them.", "electron_barrier_eV": 1.5, "hole_barrier_eV": 1.64, "hse06_band_gap_eV": 3.14, "interface_energy_J_per_m2": 1.61, "interface_energy_with_no_reservoir_J_per_m2": 2.24, "values_are": "means over the cells", "cells_without_a_result": 0, "barrier_standard_error_eV": 0.19, "barrier_standard_error_is": "from the 0.27 eV by which such a contact's cells usually scatter", "chemical_potentials_against_the_elements_eV": {"Si": -0.36, "C": -0.36, "Ir": -0.57, "Sn": -0.29}, "cells": [{"contact_face": "(111)", "contact_strains_percent": [2.5, 2.5], "area_angstrom2": 73.7, "formula": "C72Ir18Si81Sn28", "electron_barrier_eV": 1.62, "hole_barrier_eV": 1.52, "interface_energy_J_per_m2": 1.58, "rough_electron_barrier_at_the_opposite_face_eV": 1.76, "k_mesh": [4, 4, 1], "largest_force_eV_per_angstrom": 0.071, "relaxation_settled": true, "thickest_mixed_layer_angstrom": 1.6, "contact_atoms": 46, "contact_atoms_over_3.6_angstrom_from_the_semiconductors": 27, "structure_from_the_learned_potential": {"lattice_angstrom": [[9.227, 0.0, 0.0], [-4.614, 7.991, 0.0], [-4.075, 2.901, 35.688]], "species": ["Sn", "Sn", "Sn", "Sn", "Sn", "Sn", "Sn", "Sn", "Si", "Ir", "Ir", "Ir", "Ir", "Ir", "Ir", "Si", "Si", "Si", "Si", "Si", "Si", "Si", "Si", "C", "C", "C", "C", "C", "C", "C", "C", "C", "Si", "Si", "Si", "Si", "Si", "Si", "Si", "Si", "Si", "C", "C", "C", "C", "C", "C", "C", "C", "C", "Si", "Si", "Si", "Si", "Si", "Si", "Si", "Si", "Si", "C", "C", "C", "C", "C", "C", "C", "C", "C", "Si", "Si", "Si", "Si", "Si", "Si", "Si", "Si", "Si", "C", "C", "C", "C", "C", "C", "C", "C", "C", "Si", "Si", "Si", "Si", "Si", "Si", "Si", "Si", "Si", "C", "C", "C", "C", "C", "C", "C", "C", "C", "Si", "Si", "Si", "Si", "Si", "Si", "Si", "Si", "Si", "C", "C", "C", "C", "C", "C", "C", "C", "C", "Si", "Si", "Si", "Si", "Si", "Si", "Si", "Si", "Si", "C", "C", "C", "C", "C", "C", "C", "C", "C", "Si", "Si", "Si", "Si", "Si", "Si", "Si", "Si", "Si", "C", "C", "C", "C", "C", "C", "C", "C", "C", "Si", "Si", "Si", "Si", "Si", "Si", "Si", "Si", "Si", "Ir", "Sn", "Sn", "Sn", "Sn", "Ir", "Ir", "Ir", "Sn", "Sn", "Sn", "Sn", "Sn", "Sn", "Sn", "Sn", "Ir", "Ir", "Ir", "Ir", "Sn", "Sn", "Sn", "Sn", "Sn", "Sn", "Sn", "Sn", "Ir", "Ir", "Ir", "Ir"], "cartesian_positions_angstrom": [[5.672, 3.258, -14.398], [3.394, 7.281, -14.222], [0.797, 3.304, -14.224], [-1.296, 7.351, -14.141], [3.317, 2.822, -12.491], [5.653, 5.742, -12.6], [1.036, 5.791, -12.484], [7.728, 1.825, -12.392], [2.07, 0.463, -11.506], [5.772, 3.301, -11.255], [-1.251, 6.53, -11.209], [4.448, 7.843, -11.2], [3.308, 5.19, -11.179], [-0.156, 3.76, -11.126], [3.024, 1.89, -9.971], [0.388, 1.78, -9.886], [-1.8, 4.587, -9.824], [1.802, 3.99, -9.819], [2.708, 7.05, -9.78], [0.275, 7.388, -9.684], [5.58, 1.667, -9.669], [-3.177, 6.78, -9.679], [4.872, 4.688, -9.575], [0.019, 1.763, -7.969], [-1.57, 4.454, -7.914], [1.56, 4.405, -7.932], [3.055, 7.086, -7.898], [6.125, 1.786, -7.865], [-3.076, 7.12, -7.841], [0.011, 7.111, -7.825], [3.097, 1.776, -7.811], [4.618, 4.445, -7.775], [7.692, 0.889, -7.324], [-0.003, 3.544, -7.332], [1.557, 0.908, -7.263], [1.536, 6.183, -7.261], [-1.534, 6.224, -7.247], [3.078, 3.53, -7.219], [4.602, 6.24, -7.215], [4.6, 0.887, -7.18], [6.16, 3.549, -7.214], [1.539, 6.2, -5.358], [4.617, 0.886, -5.307], [3.076, 3.553, -5.329], [4.609, 6.225, -5.334], [7.692, 0.889, -5.395], [6.158, 3.55, -5.334], [-1.538, 6.214, -5.352], [1.533, 0.89, -5.353], [-0.003, 3.55, -5.399], [3.069, 7.108, -4.731], [6.161, 1.772, -4.722], [4.612, 4.442, -4.718], [-3.076, 7.11, -4.723], [-0.003, 1.777, -4.743], [-1.53, 4.438, -4.729], [0.004, 7.096, -4.721], [3.07, 1.775, -4.717], [1.533, 4.431, -4.729], [3.076, 7.103, -2.836], [6.152, 1.776, -2.836], [4.614, 4.44, -2.836], [-3.076, 7.103, -2.836], [0.0, 1.776, -2.836], [-1.538, 4.44, -2.836], [0.0, 7.103, -2.836], [3.076, 1.776, -2.836], [1.538, 4.44, -2.836], [0.0, 0.0, -2.205], [7.69, 2.664, -2.205], [6.152, 5.327, -2.205], [-1.538, 7.991, -2.205], [1.538, 2.664, -2.205], [0.0, 5.327, -2.205], [1.538, 7.991, -2.205], [4.614, 2.664, -2.205], [3.076, 5.327, -2.205], [0.0, 0.0, -0.312], [7.69, 2.664, -0.312], [6.152, 5.327, -0.312], [-1.538, 7.991, -0.312], [1.538, 2.664, -0.312], [0.0, 5.327, -0.312], [1.538, 7.991, -0.312], [4.614, 2.664, -0.312], [3.076, 5.327, -0.312], [3.076, 7.103, 0.312], [6.152, 1.776, 0.312], [4.614, 4.44, 0.312], [-3.076, 7.103, 0.312], [0.0, 1.776, 0.312], [-1.538, 4.44, 0.312], [0.0, 7.103, 0.312], [3.076, 1.776, 0.312], [1.538, 4.44, 0.312], [3.076, 7.103, 2.199], [6.152, 1.776, 2.199], [4.614, 4.44, 2.199], [-3.076, 7.103, 2.199], [0.0, 1.776, 2.199], [-1.538, 4.44, 2.199], [0.0, 7.103, 2.199], [3.076, 1.776, 2.199], [1.538, 4.44, 2.199], [1.538, 6.215, 2.83], [4.614, 0.888, 2.83], [3.076, 3.552, 2.83], [4.614, 6.215, 2.83], [7.69, 0.888, 2.83], [6.152, 3.552, 2.83], [-1.538, 6.215, 2.83], [1.538, 0.888, 2.83], [0.0, 3.552, 2.83], [1.539, 6.216, 4.732], [4.606, 0.897, 4.728], [3.079, 3.541, 4.728], [4.625, 6.22, 4.728], [7.699, 0.897, 4.728], [6.152, 3.552, 4.707], [-1.547, 6.22, 4.728], [1.539, 0.889, 4.741], [-0.001, 3.541, 4.728], [3.091, 7.113, 5.336], [6.152, 1.783, 5.328], [4.62, 4.437, 5.327], [-3.075, 7.116, 5.384], [0.012, 1.77, 5.384], [-1.543, 4.437, 5.327], [-0.014, 7.113, 5.336], [3.066, 1.77, 5.384], [1.539, 4.424, 5.336], [-1.546, 4.437, 7.208], [4.622, 4.437, 7.207], [6.152, 1.787, 7.208], [-0.024, 7.12, 7.216], [3.101, 7.119, 7.216], [1.538, 4.413, 7.216], [0.022, 1.766, 7.31], [3.055, 1.765, 7.31], [-3.076, 7.131, 7.31], [3.07, 5.333, 7.777], [0.007, 5.334, 7.776], [1.539, 7.985, 7.777], [-1.526, 2.659, 7.842], [-3.075, 5.344, 7.841], [4.602, 2.66, 7.842], [-4.62, 7.991, 7.995], [-1.532, 7.99, 7.995], [1.538, 2.673, 7.995], [3.071, 5.333, 9.612], [0.004, 5.333, 9.612], [1.538, 7.987, 9.613], [4.605, 2.662, 9.736], [-1.531, 2.661, 9.736], [-3.076, 5.338, 9.735], [-1.505, 7.973, 10.009], [4.579, 7.974, 10.009], [1.538, 2.706, 10.01], [-1.518, 4.454, 10.194], [6.15, 1.754, 10.194], [4.592, 4.454, 10.195], [1.537, 4.6, 10.403], [2.942, 7.028, 10.404], [0.135, 7.026, 10.406], [-3.076, 7.016, 10.659], [3.152, 1.822, 10.661], [-0.077, 1.824, 10.662], [1.54, 6.216, 12.357], [-0.923, 4.79, 12.624], [6.15, 1.069, 12.623], [4.004, 4.788, 12.627], [1.537, 0.886, 13.034], [-0.661, 2.154, 13.256], [-3.075, 6.338, 13.255], [3.736, 2.154, 13.266], [-0.59, 7.439, 14.139], [1.535, 3.756, 14.14], [3.664, 7.44, 14.128], [6.155, 3.55, 14.312], [-3.071, 6.248, 16.023], [-0.735, 2.206, 16.027], [1.534, 6.209, 16.261], [3.811, 2.208, 16.028], [3.813, 7.52, 16.861], [6.168, 3.569, 16.965], [-0.736, 7.513, 16.887], [1.526, 3.6, 16.892], [-0.817, 4.862, 17.869], [1.549, 0.889, 17.758], [3.895, 4.854, 17.798], [6.144, 0.944, 17.756], [3.879, 7.599, 19.581], [6.165, 3.536, 19.687], [-0.803, 7.545, 19.632], [1.509, 3.525, 19.622], [6.194, 0.855, 20.441], [3.812, 4.826, 20.504], [1.556, 0.935, 20.51], [-0.843, 4.933, 20.646]]}, "structure_relaxed_in_r2scan": {"lattice_angstrom": [[9.227, 0.0, 0.0], [-4.614, 7.991, 0.0], [-4.152, 2.951, 35.654]], "species": ["Sn", "Sn", "Sn", "Sn", "Sn", "Sn", "Sn", "Sn", "Si", "Ir", "Ir", "Ir", "Ir", "Ir", "Ir", "Si", "Si", "Si", "Si", "Si", "Si", "Si", "Si", "C", "C", "C", "C", "C", "C", "C", "C", "C", "Si", "Si", "Si", "Si", "Si", "Si", "Si", "Si", "Si", "C", "C", "C", "C", "C", "C", "C", "C", "C", "Si", "Si", "Si", "Si", "Si", "Si", "Si", "Si", "Si", "C", "C", "C", "C", "C", "C", "C", "C", "C", "Si", "Si", "Si", "Si", "Si", "Si", "Si", "Si", "Si", "C", "C", "C", "C", "C", "C", "C", "C", "C", "Si", "Si", "Si", "Si", "Si", "Si", "Si", "Si", "Si", "C", "C", "C", "C", "C", "C", "C", "C", "C", "Si", "Si", "Si", "Si", "Si", "Si", "Si", "Si", "Si", "C", "C", "C", "C", "C", "C", "C", "C", "C", "Si", "Si", "Si", "Si", "Si", "Si", "Si", "Si", "Si", "C", "C", "C", "C", "C", "C", "C", "C", "C", "Si", "Si", "Si", "Si", "Si", "Si", "Si", "Si", "Si", "C", "C", "C", "C", "C", "C", "C", "C", "C", "Si", "Si", "Si", "Si", "Si", "Si", "Si", "Si", "Si", "Ir", "Sn", "Sn", "Sn", "Sn", "Ir", "Ir", "Ir", "Sn", "Sn", "Sn", "Sn", "Sn", "Sn", "Sn", "Sn", "Ir", "Ir", "Ir", "Ir", "Sn", "Sn", "Sn", "Sn", "Sn", "Sn", "Sn", "Sn", "Ir", "Ir", "Ir", "Ir"], "cartesian_positions_angstrom": [[5.664, 3.214, -14.328], [3.417, 7.261, -14.178], [0.864, 3.294, -14.203], [-1.294, 7.351, -14.153], [3.264, 2.839, -12.412], [5.595, 5.753, -12.564], [1.012, 5.857, -12.524], [7.739, 1.877, -12.339], [2.16, 0.406, -11.557], [5.774, 3.299, -11.236], [-1.246, 6.409, -11.18], [4.482, 7.91, -11.219], [3.256, 5.263, -11.173], [-0.002, 3.762, -11.15], [2.995, 1.851, -9.912], [0.474, 1.776, -9.832], [-1.716, 4.464, -9.841], [1.866, 3.991, -9.76], [2.756, 7.119, -9.792], [0.19, 7.439, -9.701], [5.599, 1.676, -9.672], [-3.169, 6.764, -9.675], [4.86, 4.734, -9.592], [0.025, 1.761, -7.953], [-1.563, 4.431, -7.931], [1.566, 4.41, -7.912], [3.054, 7.096, -7.908], [6.122, 1.777, -7.87], [-3.07, 7.117, -7.844], [0.006, 7.115, -7.848], [3.091, 1.778, -7.794], [4.614, 4.448, -7.788], [7.694, 0.89, -7.315], [0.007, 3.538, -7.318], [1.558, 0.902, -7.245], [1.537, 6.192, -7.266], [-1.533, 6.212, -7.261], [3.081, 3.532, -7.208], [4.604, 6.239, -7.216], [4.598, 0.884, -7.177], [6.154, 3.55, -7.223], [1.539, 6.203, -5.361], [4.618, 0.884, -5.308], [3.078, 3.555, -5.323], [4.606, 6.226, -5.334], [7.692, 0.891, -5.388], [6.156, 3.55, -5.339], [-1.536, 6.209, -5.36], [1.535, 0.887, -5.343], [-0.001, 3.549, -5.391], [3.069, 7.109, -4.731], [6.16, 1.773, -4.722], [4.613, 4.444, -4.718], [-3.075, 7.107, -4.724], [-0.002, 1.776, -4.739], [-1.53, 4.436, -4.73], [0.003, 7.093, -4.723], [3.072, 1.776, -4.714], [1.535, 4.434, -4.729], [3.076, 7.103, -2.836], [6.152, 1.776, -2.836], [4.614, 4.44, -2.836], [-3.076, 7.103, -2.836], [0.0, 1.776, -2.836], [-1.538, 4.44, -2.836], [0.0, 7.103, -2.836], [3.076, 1.776, -2.836], [1.538, 4.44, -2.836], [0.0, 0.0, -2.205], [7.69, 2.664, -2.205], [6.152, 5.327, -2.205], [-1.538, 7.991, -2.205], [1.538, 2.664, -2.205], [0.0, 5.327, -2.205], [1.538, 7.991, -2.205], [4.614, 2.664, -2.205], [3.076, 5.327, -2.205], [0.0, 0.0, -0.312], [7.69, 2.664, -0.312], [6.152, 5.327, -0.312], [-1.538, 7.991, -0.312], [1.538, 2.664, -0.312], [0.0, 5.327, -0.312], [1.538, 7.991, -0.312], [4.614, 2.664, -0.312], [3.076, 5.327, -0.312], [3.076, 7.103, 0.312], [6.152, 1.776, 0.312], [4.614, 4.44, 0.312], [-3.076, 7.103, 0.312], [0.0, 1.776, 0.312], [-1.538, 4.44, 0.312], [0.0, 7.103, 0.312], [3.076, 1.776, 0.312], [1.538, 4.44, 0.312], [3.076, 7.103, 2.199], [6.152, 1.776, 2.199], [4.614, 4.44, 2.199], [-3.076, 7.103, 2.199], [0.0, 1.776, 2.199], [-1.538, 4.44, 2.199], [0.0, 7.103, 2.199], [3.076, 1.776, 2.199], [1.538, 4.44, 2.199], [1.538, 6.215, 2.83], [4.614, 0.888, 2.83], [3.076, 3.552, 2.83], [4.614, 6.215, 2.83], [7.69, 0.888, 2.83], [6.152, 3.552, 2.83], [-1.538, 6.215, 2.83], [1.538, 0.888, 2.83], [0.0, 3.552, 2.83], [1.54, 6.214, 4.73], [4.607, 0.894, 4.726], [3.08, 3.54, 4.725], [4.625, 6.217, 4.726], [7.698, 0.894, 4.726], [6.153, 3.55, 4.704], [-1.546, 6.217, 4.726], [1.539, 0.887, 4.738], [-0.001, 3.541, 4.725], [3.092, 7.111, 5.337], [6.153, 1.782, 5.329], [4.622, 4.434, 5.329], [-3.075, 7.113, 5.38], [0.011, 1.769, 5.381], [-1.544, 4.434, 5.329], [-0.012, 7.11, 5.336], [3.067, 1.769, 5.38], [1.539, 4.422, 5.336], [-1.545, 4.432, 7.206], [4.624, 4.432, 7.206], [6.153, 1.784, 7.206], [-0.018, 7.113, 7.21], [3.099, 7.114, 7.212], [1.54, 4.414, 7.211], [0.018, 1.764, 7.305], [3.06, 1.764, 7.304], [-3.074, 7.121, 7.304], [3.073, 5.329, 7.778], [0.006, 5.328, 7.778], [1.54, 7.984, 7.78], [-1.528, 2.657, 7.853], [-3.075, 5.334, 7.852], [4.607, 2.657, 7.852], [-4.622, 7.984, 7.985], [-1.525, 7.981, 7.978], [1.538, 2.675, 7.98], [3.078, 5.325, 9.611], [0.004, 5.325, 9.613], [1.542, 7.987, 9.614], [4.61, 2.657, 9.753], [-1.532, 2.658, 9.752], [-3.075, 5.327, 9.751], [-1.499, 7.964, 9.982], [4.583, 7.97, 9.996], [1.538, 2.703, 9.988], [-1.511, 4.45, 10.231], [6.154, 1.744, 10.234], [4.59, 4.45, 10.233], [1.542, 4.598, 10.406], [2.943, 7.02, 10.407], [0.143, 7.02, 10.408], [-3.07, 7.019, 10.627], [3.139, 1.804, 10.61], [-0.067, 1.816, 10.638], [1.553, 6.211, 12.386], [-0.893, 4.795, 12.656], [6.174, 1.052, 12.664], [3.993, 4.802, 12.661], [1.586, 0.889, 12.973], [-0.608, 2.14, 13.306], [-3.045, 6.351, 13.322], [3.77, 2.144, 13.372], [-0.574, 7.438, 14.176], [1.565, 3.724, 14.195], [3.725, 7.454, 14.167], [6.158, 3.56, 14.337], [-3.072, 6.252, 16.058], [-0.754, 2.225, 16.049], [1.513, 6.228, 16.257], [3.803, 2.216, 16.08], [3.795, 7.51, 16.881], [6.134, 3.577, 16.976], [-0.738, 7.522, 16.919], [1.51, 3.643, 16.926], [-0.839, 4.875, 17.883], [1.524, 0.904, 17.749], [3.868, 4.867, 17.819], [6.14, 0.949, 17.778], [3.819, 7.623, 19.607], [6.102, 3.56, 19.706], [-0.851, 7.582, 19.65], [1.441, 3.564, 19.637], [6.137, 0.862, 20.473], [3.765, 4.877, 20.55], [1.497, 0.969, 20.467], [-0.909, 4.956, 20.654]]}}, {"contact_face": "(111)", "contact_strains_percent": [4.4, 4.4], "area_angstrom2": 57.4, "formula": "C56Ir14Si63Sn20", "electron_barrier_eV": 1.38, "hole_barrier_eV": 1.76, "interface_energy_J_per_m2": 1.64, "rough_electron_barrier_at_the_opposite_face_eV": 1.18, "k_mesh": [4, 4, 1], "largest_force_eV_per_angstrom": 0.045, "relaxation_settled": true, "thickest_mixed_layer_angstrom": 0.0, "contact_atoms": 34, "contact_atoms_over_3.6_angstrom_from_the_semiconductors": 18, "structure_from_the_learned_potential": {"lattice_angstrom": [[-1.538, 7.991, 0.0], [-6.152, -5.327, 0.0], [2.251, -1.902, 34.96]], "species": ["Sn", "Sn", "Sn", "Sn", "Sn", "Sn", "Ir", "Ir", "Ir", "Ir", "Si", "Si", "Si", "Si", "Si", "Si", "Si", "C", "C", "C", "C", "C", "C", "C", "Si", "Si", "Si", "Si", "Si", "Si", "Si", "C", "C", "C", "C", "C", "C", "C", "Si", "Si", "Si", "Si", "Si", "Si", "Si", "C", "C", "C", "C", "C", "C", "C", "Si", "Si", "Si", "Si", "Si", "Si", "Si", "C", "C", "C", "C", "C", "C", "C", "Si", "Si", "Si", "Si", "Si", "Si", "Si", "C", "C", "C", "C", "C", "C", "C", "Si", "Si", "Si", "Si", "Si", "Si", "Si", "C", "C", "C", "C", "C", "C", "C", "Si", "Si", "Si", "Si", "Si", "Si", "Si", "C", "C", "C", "C", "C", "C", "C", "Si", "Si", "Si", "Si", "Si", "Si", "Si", "C", "C", "C", "C", "C", "C", "C", "Si", "Si", "Si", "Si", "Si", "Si", "Si", "Ir", "Sn", "Sn", "Ir", "Ir", "Ir", "Sn", "Sn", "Sn", "Sn", "Sn", "Sn", "Ir", "Ir", "Ir", "Sn", "Sn", "Sn", "Sn", "Sn", "Sn", "Ir", "Ir", "Ir"], "cartesian_positions_angstrom": [[-6.338, 3.59, -14.194], [-3.286, 0.191, -14.146], [-1.713, 4.64, -13.774], [-4.809, -1.936, -12.419], [-0.824, -0.452, -12.259], [-3.988, 2.727, -12.227], [-3.282, 0.234, -11.243], [-6.403, 3.582, -11.217], [-2.848, 5.0, -11.155], [-6.15, 0.024, -11.095], [-2.045, -1.201, -9.809], [-4.835, 4.689, -9.785], [-2.529, 1.826, -9.766], [-6.206, 1.822, -9.762], [-1.332, 4.098, -9.711], [-6.207, -3.325, -9.659], [-4.633, -1.063, -9.654], [-1.568, -0.911, -7.959], [-3.046, 1.795, -7.924], [-6.149, 1.797, -7.902], [-4.635, 4.425, -7.89], [-1.516, 4.413, -7.865], [-4.628, -0.867, -7.8], [-6.132, -3.558, -7.797], [-1.551, 6.203, -7.3], [-4.593, 0.908, -7.27], [-3.078, 3.555, -7.268], [-1.533, 0.868, -7.261], [-3.089, -1.789, -7.224], [-6.144, 3.553, -7.216], [-6.148, -1.781, -7.173], [-1.542, 0.875, -5.363], [-3.077, 3.553, -5.366], [-6.153, -1.774, -5.31], [-1.541, 6.219, -5.389], [-3.074, -1.781, -5.341], [-4.609, 0.901, -5.369], [-6.148, 3.548, -5.338], [-6.155, -3.558, -4.715], [-1.544, 4.444, -4.723], [-4.61, -0.88, -4.717], [-6.152, 1.773, -4.726], [-1.537, -0.892, -4.723], [-3.074, 1.778, -4.727], [-4.61, 4.435, -4.716], [-6.152, -3.552, -2.836], [-1.538, 4.44, -2.836], [-4.614, -0.888, -2.836], [-6.152, 1.776, -2.836], [-1.538, -0.888, -2.836], [-3.076, 1.776, -2.836], [-4.614, 4.44, -2.836], [-4.614, -2.664, -2.205], [-6.152, 0.0, -2.205], [-3.076, 0.0, -2.205], [-4.614, 2.664, -2.205], [0.0, 0.0, -2.205], [-1.538, 2.664, -2.205], [-3.076, 5.327, -2.205], [-4.614, -2.664, -0.312], [-6.152, 0.0, -0.312], [-3.076, 0.0, -0.312], [-4.614, 2.664, -0.312], [0.0, 0.0, -0.312], [-1.538, 2.664, -0.312], [-3.076, 5.327, -0.312], [-6.152, -3.552, 0.312], [-1.538, 4.44, 0.312], [-4.614, -0.888, 0.312], [-6.152, 1.776, 0.312], [-1.538, -0.888, 0.312], [-3.076, 1.776, 0.312], [-4.614, 4.44, 0.312], [-6.152, -3.552, 2.199], [-1.538, 4.44, 2.199], [-4.614, -0.888, 2.199], [-6.152, 1.776, 2.199], [-1.538, -0.888, 2.199], [-3.076, 1.776, 2.199], [-4.614, 4.44, 2.199], [-1.538, 0.888, 2.83], [-3.076, 3.552, 2.83], [-6.152, -1.776, 2.83], [-1.538, 6.215, 2.83], [-3.076, -1.776, 2.83], [-4.614, 0.888, 2.83], [-6.152, 3.552, 2.83], [-1.537, 0.889, 4.729], [-3.077, 3.545, 4.726], [-6.146, -1.776, 4.729], [-1.542, 6.214, 4.729], [-3.068, -1.772, 4.726], [-4.614, 0.894, 4.729], [-6.157, 3.558, 4.726], [-6.158, -3.551, 5.361], [-1.538, 4.43, 5.34], [-4.603, -0.882, 5.34], [-6.16, 1.784, 5.34], [-1.535, -0.881, 5.361], [-3.072, 1.771, 5.361], [-4.613, 4.441, 5.34], [-6.169, 1.786, 7.228], [-4.597, -0.875, 7.229], [-1.535, 4.421, 7.228], [-4.613, 4.441, 7.228], [-6.165, -3.55, 7.262], [-1.53, -0.874, 7.263], [-3.069, 1.766, 7.263], [-6.151, 0.002, 7.796], [-3.06, 5.334, 7.837], [-4.625, -2.652, 7.838], [-4.616, 2.651, 7.838], [-0.004, 0.015, 7.926], [-3.062, -0.001, 7.926], [-1.546, 2.655, 7.927], [-6.153, 0.003, 9.652], [-3.049, 5.32, 9.716], [-4.62, -2.633, 9.716], [-4.636, 2.647, 9.716], [-6.153, -5.304, 9.869], [-3.056, -0.008, 9.869], [-1.557, 2.653, 9.87], [-4.615, 4.443, 10.192], [-1.518, 4.455, 10.342], [-4.636, -0.874, 10.343], [-6.15, 1.753, 10.344], [-1.511, -0.961, 10.545], [-6.099, -3.49, 10.547], [-3.153, 1.794, 10.546], [-6.152, 0.001, 12.005], [-4.606, 4.445, 12.683], [-1.548, 0.894, 12.946], [-5.663, -2.951, 12.948], [-3.856, 1.893, 12.942], [-2.788, 6.383, 12.944], [-1.765, 3.879, 13.726], [-6.53, 2.274, 13.721], [-4.011, -0.812, 13.722], [-2.663, 6.259, 15.685], [-4.029, 1.848, 15.679], [-5.621, -2.75, 15.702], [-3.658, -0.846, 16.466], [-6.665, 2.617, 16.471], [-1.994, 3.598, 16.478], [-6.163, 0.033, 17.267], [-1.558, 0.888, 17.331], [-4.59, 4.427, 17.28], [-3.655, -0.956, 19.163], [-6.674, 2.736, 19.19], [-1.974, 3.555, 19.2], [-6.161, 0.023, 20.0], [-1.515, 0.909, 20.022], [-4.602, 4.427, 19.963]]}, "structure_relaxed_in_r2scan": {"lattice_angstrom": [[-1.538, 7.991, 0.0], [-6.152, -5.327, 0.0], [2.217, -1.881, 34.912]], "species": ["Sn", "Sn", "Sn", "Sn", "Sn", "Sn", "Ir", "Ir", "Ir", "Ir", "Si", "Si", "Si", "Si", "Si", "Si", "Si", "C", "C", "C", "C", "C", "C", "C", "Si", "Si", "Si", "Si", "Si", "Si", "Si", "C", "C", "C", "C", "C", "C", "C", "Si", "Si", "Si", "Si", "Si", "Si", "Si", "C", "C", "C", "C", "C", "C", "C", "Si", "Si", "Si", "Si", "Si", "Si", "Si", "C", "C", "C", "C", "C", "C", "C", "Si", "Si", "Si", "Si", "Si", "Si", "Si", "C", "C", "C", "C", "C", "C", "C", "Si", "Si", "Si", "Si", "Si", "Si", "Si", "C", "C", "C", "C", "C", "C", "C", "Si", "Si", "Si", "Si", "Si", "Si", "Si", "C", "C", "C", "C", "C", "C", "C", "Si", "Si", "Si", "Si", "Si", "Si", "Si", "C", "C", "C", "C", "C", "C", "C", "Si", "Si", "Si", "Si", "Si", "Si", "Si", "Ir", "Sn", "Sn", "Ir", "Ir", "Ir", "Sn", "Sn", "Sn", "Sn", "Sn", "Sn", "Ir", "Ir", "Ir", "Sn", "Sn", "Sn", "Sn", "Sn", "Sn", "Ir", "Ir", "Ir"], "cartesian_positions_angstrom": [[-6.288, 3.591, -14.175], [-3.241, 0.179, -14.14], [-1.703, 4.65, -13.792], [-4.836, -1.902, -12.44], [-0.785, -0.433, -12.249], [-3.936, 2.715, -12.224], [-3.28, 0.2, -11.252], [-6.343, 3.592, -11.2], [-2.838, 5.028, -11.171], [-6.164, 0.061, -11.08], [-2.055, -1.197, -9.805], [-4.815, 4.711, -9.765], [-2.547, 1.81, -9.782], [-6.144, 1.847, -9.758], [-1.35, 4.116, -9.718], [-6.187, -3.304, -9.671], [-4.644, -1.079, -9.656], [-1.572, -0.915, -7.953], [-3.044, 1.783, -7.922], [-6.148, 1.792, -7.901], [-4.631, 4.427, -7.878], [-1.519, 4.407, -7.865], [-4.63, -0.879, -7.797], [-6.138, -3.553, -7.798], [-1.551, 6.198, -7.311], [-4.597, 0.898, -7.273], [-3.079, 3.548, -7.267], [-1.531, 0.865, -7.259], [-3.092, -1.791, -7.213], [-6.149, 3.553, -7.224], [-6.151, -1.781, -7.17], [-1.544, 0.876, -5.357], [-3.078, 3.552, -5.362], [-6.156, -1.773, -5.305], [-1.542, 6.218, -5.388], [-3.075, -1.78, -5.333], [-4.611, 0.902, -5.366], [-6.151, 3.55, -5.338], [-6.156, -3.558, -4.718], [-1.546, 4.445, -4.725], [-4.613, -0.879, -4.719], [-6.154, 1.775, -4.731], [-1.536, -0.892, -4.725], [-3.076, 1.777, -4.728], [-4.612, 4.433, -4.718], [-6.152, -3.552, -2.836], [-1.538, 4.44, -2.836], [-4.614, -0.888, -2.836], [-6.152, 1.776, -2.836], [-1.538, -0.888, -2.836], [-3.076, 1.776, -2.836], [-4.614, 4.44, -2.836], [-4.614, -2.664, -2.205], [-6.152, 0.0, -2.205], [-3.076, 0.0, -2.205], [-4.614, 2.664, -2.205], [0.0, 0.0, -2.205], [-1.538, 2.664, -2.205], [-3.076, 5.327, -2.205], [-4.614, -2.664, -0.312], [-6.152, 0.0, -0.312], [-3.076, 0.0, -0.312], [-4.614, 2.664, -0.312], [0.0, 0.0, -0.312], [-1.538, 2.664, -0.312], [-3.076, 5.327, -0.312], [-6.152, -3.552, 0.312], [-1.538, 4.44, 0.312], [-4.614, -0.888, 0.312], [-6.152, 1.776, 0.312], [-1.538, -0.888, 0.312], [-3.076, 1.776, 0.312], [-4.614, 4.44, 0.312], [-6.152, -3.552, 2.199], [-1.538, 4.44, 2.199], [-4.614, -0.888, 2.199], [-6.152, 1.776, 2.199], [-1.538, -0.888, 2.199], [-3.076, 1.776, 2.199], [-4.614, 4.44, 2.199], [-1.538, 0.888, 2.83], [-3.076, 3.552, 2.83], [-6.152, -1.776, 2.83], [-1.538, 6.215, 2.83], [-3.076, -1.776, 2.83], [-4.614, 0.888, 2.83], [-6.152, 3.552, 2.83], [-1.538, 0.886, 4.723], [-3.075, 3.544, 4.724], [-6.146, -1.779, 4.725], [-1.542, 6.21, 4.725], [-3.071, -1.774, 4.723], [-4.615, 0.892, 4.725], [-6.157, 3.553, 4.724], [-6.159, -3.555, 5.359], [-1.536, 4.428, 5.345], [-4.606, -0.883, 5.344], [-6.161, 1.777, 5.345], [-1.535, -0.884, 5.359], [-3.072, 1.768, 5.359], [-4.613, 4.438, 5.338], [-6.167, 1.776, 7.233], [-4.602, -0.879, 7.232], [-1.532, 4.422, 7.234], [-4.612, 4.436, 7.216], [-6.165, -3.556, 7.254], [-1.531, -0.88, 7.254], [-3.069, 1.761, 7.255], [-6.149, -0.003, 7.826], [-3.064, 5.329, 7.84], [-4.622, -2.661, 7.834], [-4.614, 2.649, 7.837], [-0.003, 0.008, 7.925], [-3.061, -0.01, 7.923], [-1.548, 2.65, 7.922], [-6.147, -0.007, 9.705], [-3.051, 5.314, 9.714], [-4.614, -2.651, 9.705], [-4.63, 2.645, 9.709], [-6.153, -5.308, 9.86], [-3.048, -0.022, 9.856], [-1.561, 2.639, 9.856], [-4.61, 4.433, 10.228], [-1.537, 4.433, 10.339], [-4.61, -0.903, 10.338], [-6.144, 1.772, 10.345], [-1.5, -0.969, 10.553], [-6.104, -3.493, 10.535], [-3.16, 1.77, 10.537], [-6.144, -0.016, 11.956], [-4.589, 4.444, 12.707], [-1.536, 0.92, 12.964], [-5.648, -2.925, 12.911], [-3.866, 1.873, 12.911], [-2.796, 6.41, 12.96], [-1.746, 3.93, 13.711], [-6.505, 2.257, 13.679], [-4.015, -0.817, 13.722], [-2.672, 6.288, 15.686], [-4.05, 1.862, 15.661], [-5.644, -2.735, 15.684], [-3.671, -0.8, 16.455], [-6.666, 2.598, 16.416], [-1.987, 3.612, 16.422], [-6.157, 0.033, 17.264], [-1.551, 0.893, 17.326], [-4.593, 4.457, 17.256], [-3.663, -0.929, 19.158], [-6.666, 2.757, 19.143], [-2.01, 3.585, 19.153], [-6.175, 0.044, 19.993], [-1.465, 0.943, 20.006], [-4.623, 4.458, 19.928]]}}], "notes_on_the_results": {"notes": ["in 1 of its 2 cells the two crystals have mixed, so the interface isn't abrupt: the barrier there is that of the mixed layer found, and not of the contact's own crystal and face, and the interface energy includes the heat of that reaction, as far as this thin cell and short search let it go", "the search could add or remove atoms at the chemical potentials given, as if from a reservoir, and the interface energy includes what that gained; had the two crystals been their only source, with pure elements left over, the same cells would give 2.24 J/m², or less if those elements reacted in turn"]}, "run_times": ["structure search with the learned potential PET-MAD, 2 runs (153 to 199 atoms): 761 to 1,118 s each on 16 vCPUs (AMD EPYC).", "r²SCAN relaxation in our DFT code, 2 runs (153 to 199 atoms): 299 to 324 s each on 16 vCPUs (AMD EPYC, Intel Xeon).", "r²SCAN single point in our DFT code (199 atoms): 1,182 s on 16 vCPUs (AMD EPYC).", "r²SCAN single point in our DFT code (153 atoms): 136 s on 16 vCPUs (AMD EPYC)."]}